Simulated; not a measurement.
{"reaction": "SiMe2(NMe2)2 + H2O → SiMe(NMe2)2(OH) + CH4", "what": "Exchange of Me in bis(dimethylamino)dimethylsilane with H2O, in the gas", "ligands": {"Me": "methyl", "NMe2": "dimethylamido", "OH": "hydroxo"}, "about": "Each species is calculated as one uncharged molecule in vacuum, in its lowest form found, whatever its form in a real solid, liquid or vapour. Molecules are chosen to fill series, and some have never been made.", "series": ["Exchange of Me in SiMe2Z2 with H2O, in the gas", "Exchange of Me in SiMe2(NMe2)2 with a co-reactant, in the gas"], "method": {"program": "The DFT code, in Gaussian basis sets, with all electrons and scalar relativity (X2C).", "structures": "Shapes, conformers and spins were searched with the learned potential OrbMol-v2. The lowest few of each spin were then relaxed in PBE0-D3(BJ), which also gave the harmonic vibrations. That used x2c-TZVPPall on C and H, and the energies' basis on other atoms.", "energies": "Single points on those structures, each with a search for lower electronic states, in x2c-TZVPPall (quadruple zeta from K on) with added diffuse functions, and with no counterpoise correction. Open shells are unrestricted, and so is a singlet where that lowers it. Each species has the spin that is lowest in ωB97M-V, which is the main method. ωB97M(2) is a double hybrid.", "CCSD(T)": "On restricted Hartree–Fock orbitals, in x2c-TZVPPall, plus MP2's change on going to x2c-QZVPPall with added diffuse functions. Hf to Hg instead have cc-pwCVTZ-PP and cc-pwCVQZ-PP, with core potentials. The valence is correlated, with any shells just under it, and the rest is frozen. It isn't extrapolated to a complete basis.", "thermal_terms": "An ideal gas at 1 bar, of rigid rotors with PBE0-D3(BJ)'s unscaled harmonic vibrations. The entropy of modes under about 100 cm⁻¹ is damped by Grimme's formula. Only one conformer counts, so entropies and free energies of floppy molecules are rough. All the methods share these terms, and the spin–orbit shift.", "charges_and_bond_orders": "Intrinsic charges and spin populations come from the DFT code's own form of intrinsic atomic orbitals, and bond orders are Wiberg–Mayer indices in similar orbitals.", "spin_orbit_coupling": "Only degenerate radicals' first-order lowering is counted, from their PBE0 orbitals, or for a free atom from the DFT code's built-in PBE atom."}, "check_against_measurements": "On 30 measured exchange enthalpies (nearly all the mean, per ligand, of replacing all of a centre's halides, methyls or hydrides with HF or water), ωB97M-V is off by a mean of 5 kJ/mol (11%), and passes the marks that were set beforehand. Its changes between like molecules are 19% off, and 58 of the 58 clear ones have the right sign. The other methods' mean errors are PBE0-D3(BJ) 15% on 32, r²SCAN-D4 10% on 32, ωB97M(2) 9.7%, CCSD(T) 7.6%. Cases that the two ωB97M functionals were probably fitted to don't count for those.", "check_of_the_search": "Of 139 random reactions that were searched again, with 2.5 times the effort and other random starts, 0 of 263 species and 2 of 32 saddles came out over 4 kJ/mol lower. The largest fall in a barrier was 41 kJ/mol (13%). The reaction enthalpies moved by a mean of 0.1 kJ/mol (0.04%). That leaves out 1 whose repeat hadn't ended.", "products_less_reactants": {"enthalpy_at_298_K_kJ_per_mol": {"ωB97M-V": -114.8, "PBE0-D3(BJ)": -107.9, "r²SCAN-D4": -118.6, "ωB97M(2)": -115.9, "CCSD(T)": -116.4}, "agreement": "The 5 values agree on its sign. They span 11 kJ/mol, or 9% of ωB97M-V's.", "its_parts_kJ_per_mol": {"ωB97M-V electronic energy": -116.6, "spin–orbit shift": 0.0, "PBE0-D3(BJ) zero-point energy": 3.2, "heating to 298 K": -1.5}, "PBE0-D3(BJ)_entropy_at_298_K_J_per_mol_K": -7, "ωB97M-V_Gibbs_energy_at_1_bar_kJ_per_mol": {"298 K": -113, "500 K": -111, "700 K": -110}, "D3(BJ)_dispersion's_part_of_PBE0's_value_kJ_per_mol": 4.5}, "barrier": {"path": "One step, in the reactant's spin, in which one molecule of the co-reactant binds to the centre, and passes a hydrogen to the leaving ligand's donor atom. No other mechanism was searched, and one may be faster. Any complex of the two reactants isn't calculated here. Where a Lewis acid meets a base such as NH3 or H2O, the barrier from their complex can be higher by 100 kJ/mol or more.", "search": "It's the lowest found in 32 tries with the learned potential OrbMol-v2, refined in PBE0-D3(BJ). Only the potential's own saddle, which lies close by, was followed downhill to both sides.", "check_against_measurements": "This kind of step is unchecked, as the check had no such case. A check on 9 measured activation energies (of β-hydride elimination from alkyls of B, Al and Ga, and of the decay of SiH4, Si2H6 and GeH4) missed its marks, as only 5 gave a saddle in PBE0. With ωB97M-V added for such saddles, 9 of the same cases give one, and ωB97M-V is off by a mean of 10 kJ/mol (6.3%), and most on Si2H6, whose saddle lies under its products. Its changes between like molecules are 83% off, and too few are clear for a verdict.", "from_the_separate_reactants_to_the_saddle_without_tunnelling": {"enthalpy_at_298_K_kJ_per_mol": {"ωB97M-V": 186.0, "PBE0-D3(BJ)": 179.9, "r²SCAN-D4": 169.9, "ωB97M(2)": 191.8, "CCSD(T)": 192.9}, "agreement": "The 5 values agree on its sign. They span 23 kJ/mol, or 12% of ωB97M-V's.", "its_parts_kJ_per_mol": {"ωB97M-V electronic energy": 192.7, "spin–orbit shift": 0.0, "PBE0-D3(BJ) zero-point energy": 0.9, "heating to 298 K": -7.7}, "PBE0-D3(BJ)_entropy_at_298_K_J_per_mol_K": -172, "ωB97M-V_Gibbs_energy_at_1_bar_kJ_per_mol": {"298 K": 237, "500 K": 272, "700 K": 305}, "D3(BJ)_dispersion's_part_of_PBE0's_value_kJ_per_mol": -11.9}, "saddle_in_PBE0-D3(BJ)": {"imaginary_wavenumber_cm⁻¹": 1201, "breaking": [{"bond": "O–H", "length_Å": 1.206, "order": 0.39}, {"bond": "Si–C", "length_Å": 2.241, "order": 0.37}], "forming": [{"bond": "C–H", "length_Å": 1.367, "order": 0.39}, {"bond": "Si–O", "length_Å": 1.976, "order": 0.37}], "moving_hydrogen's_intrinsic_charge_e": 0.32, "centre's_intrinsic_charge_e": 1.42, "atoms_Å": "Si 0.000 0.000 0.000; C 1.934 0.828 -0.772; H 1.756 1.846 -0.427; H 1.715 0.754 -1.836; H 3.014 0.656 -0.656; C -0.610 -1.609 -0.762; H -0.665 -2.366 0.024; H -1.608 -1.503 -1.190; H 0.052 -1.989 -1.545; C 0.052 0.446 2.816; N -0.597 0.520 1.529; C -1.943 1.030 1.671; H 1.074 0.094 2.728; H -0.483 -0.234 3.494; H 0.061 1.435 3.294; H -2.456 1.048 0.712; H -1.950 2.048 2.084; H -2.517 0.399 2.361; C -0.969 0.956 -2.453; N -0.799 1.173 -1.041; C -0.737 2.583 -0.750; H -1.903 1.411 -2.807; H -0.154 1.404 -3.048; H -1.009 -0.104 -2.696; H -1.697 3.071 -0.963; H -0.503 2.751 0.301; H 0.026 3.097 -1.354; O 1.438 -1.026 0.886; H 1.860 -0.254 0.061; H 1.437 -1.943 0.605"}}, "rates": {"method": "Transition-state theory for this one path, with no tunnelling or recrossing, for a free precursor molecule in 100 Pa of the co-reactant. It's capped where the step or its reverse would outrun the collisions of hard spheres 5 Å across. Where the two bind by over about 90 kJ/mol, most of the precursor can be held as their complex, and reacts more slowly than this. It's the forward rate alone, in the high-pressure limit, so a small molecule at a reactor's pressure can be far slower, and a surface far faster. The rates aren't checked against measurements, and an error of 10 kJ/mol changes one 8-fold at 300 °C. The methods share their entropies, whose error can be tenfold too, and isn't in the spread.", "200 °C": {"log10_of_the_rate_per_s": {"ωB97M-V": -19.5, "PBE0-D3(BJ)": -18.8, "r²SCAN-D4": -17.7, "ωB97M(2)": -20.1, "CCSD(T)": -20.3}, "spread_across_methods_in_powers_of_ten": 2.5, "in_ωB97M-V": {"set_by": "the saddle", "ΔH_kJ_per_mol": 186, "log10_of_the_prefactor_of_exp(−ΔH/RT)_per_s": 1.0}}, "300 °C": {"log10_of_the_rate_per_s": {"ωB97M-V": -15.8, "PBE0-D3(BJ)": -15.2, "r²SCAN-D4": -14.3, "ωB97M(2)": -16.3, "CCSD(T)": -16.4}, "spread_across_methods_in_powers_of_ten": 2.1, "in_ωB97M-V": {"set_by": "the saddle", "ΔH_kJ_per_mol": 186, "log10_of_the_prefactor_of_exp(−ΔH/RT)_per_s": 1.2}}, "400 °C": {"log10_of_the_rate_per_s": {"ωB97M-V": -13.2, "PBE0-D3(BJ)": -12.7, "r²SCAN-D4": -11.9, "ωB97M(2)": -13.6, "CCSD(T)": -13.7}, "spread_across_methods_in_powers_of_ten": 1.8, "in_ωB97M-V": {"set_by": "the saddle", "ΔH_kJ_per_mol": 187, "log10_of_the_prefactor_of_exp(−ΔH/RT)_per_s": 1.4}}}, "species": [{"species": "SiMe2(NMe2)2", "name": "bis(dimethylamino)dimethylsilane", "formula": "C6H18N2Si", "spin": "singlet", "starts_relaxed": {"by the learned potential": 32, "by DFT, until clearly higher": 1}, "in_PBE0-D3(BJ)": {"bonds_to_the_centre": [{"ligand": "Me", "count": 2, "distances_Å": {"Si–C": 1.873}, "bond_order": 0.84, "relaxed_force_constant_N_per_m": 280, "ligand's_intrinsic_charge_e": -0.32}, {"ligand": "NMe2", "count": 2, "distances_Å": {"Si–N": 1.725}, "bond_order": 0.84, "relaxed_force_constant_N_per_m": 393, "ligand's_intrinsic_charge_e": -0.36}], "angles_degrees": {"C–Si–C": [109], "C–Si–N": [108, 114], "N–Si–N": [106]}, "centre's_charge_e": {"intrinsic": 1.36, "Bader": 3.01}, "dipole_moment_D": 0.07, "highest_filled_level_eV": -5.99, "orbital_gap_eV": 5.73, "zero_point_energy_kJ_per_mol": 628.7, "entropy_at_298_K_J_per_mol_K": 477, "strongest_harmonic_infrared_bands_[cm⁻¹,km/mol]": [[1022, 224], [1241, 133], [1327, 146], [2971, 428], [3013, 203]], "atoms_Å": "Si 0.000 0.000 0.000; C 1.842 0.136 0.307; H 2.139 1.159 0.547; H 2.374 -0.159 -0.602; H 2.187 -0.516 1.112; C -0.422 -1.795 -0.328; H -0.202 -2.379 0.570; H -1.482 -1.927 -0.557; H 0.159 -2.224 -1.147; C -0.241 0.728 2.696; N -0.808 0.657 1.376; C -2.242 0.797 1.371; H 0.846 0.664 2.657; H -0.602 -0.078 3.353; H -0.500 1.678 3.180; H -2.620 0.770 0.348; H -2.544 1.755 1.814; H -2.743 0.002 1.943; C -0.714 0.389 -2.682; N -0.542 0.919 -1.356; C -0.459 2.358 -1.331; H -1.619 0.799 -3.150; H 0.130 0.631 -3.346; H -0.819 -0.695 -2.658; H -1.364 2.810 -1.757; H -0.362 2.712 -0.304; H 0.398 2.738 -1.908"}}, {"species": "H2O", "name": "water", "formula": "H2O", "smiles": "O", "spin": "singlet"}, {"species": "SiMe(NMe2)2(OH)", "name": "bis(dimethylamino)(hydroxy)(methyl)silane", "formula": "C5H16N2OSi", "spin": "singlet", "starts_relaxed": {"by the learned potential": 32, "by DFT, until clearly higher": 3}, "in_PBE0-D3(BJ)": {"bonds_to_the_centre": [{"ligand": "Me", "count": 1, "distances_Å": {"Si–C": 1.859}, "bond_order": 0.83, "relaxed_force_constant_N_per_m": 297, "ligand's_intrinsic_charge_e": -0.32}, {"ligand": "NMe2", "count": 2, "distances_Å": {"Si–N": 1.721}, "bond_order": 0.82, "relaxed_force_constant_N_per_m": 410, "ligand's_intrinsic_charge_e": -0.37}, {"ligand": "OH", "count": 1, "distances_Å": {"Si–O": 1.657}, "bond_order": 0.76, "relaxed_force_constant_N_per_m": 432, "ligand's_intrinsic_charge_e": -0.47}], "angles_degrees": {"C–Si–N": [110, 116], "C–Si–O": [103], "N–Si–N": [106], "N–Si–O": [107, 116]}, "centre's_charge_e": {"intrinsic": 1.52, "Bader": 3.11}, "dipole_moment_D": 1.24, "highest_filled_level_eV": -6.18, "orbital_gap_eV": 5.88, "zero_point_energy_kJ_per_mol": 571.1, "entropy_at_298_K_J_per_mol_K": 473, "strongest_harmonic_infrared_bands_[cm⁻¹,km/mol]": [[865, 267], [1025, 234], [1332, 152], [2978, 324], [3018, 201]], "atoms_Å": "Si 0.000 0.000 0.000; C -1.600 -0.520 0.791; H -2.144 -1.159 0.093; H -2.245 0.329 1.027; H -1.429 -1.091 1.705; C 1.802 -2.074 0.317; N 0.998 -1.278 -0.577; C 0.765 -1.926 -1.844; H 2.793 -2.266 -0.113; H 1.940 -1.557 1.266; H 1.343 -3.052 0.524; H 0.130 -1.310 -2.479; H 0.276 -2.904 -1.722; H 1.710 -2.101 -2.374; C 2.310 1.254 0.834; N 0.955 0.864 1.133; C 0.412 1.555 2.274; H 2.685 0.698 -0.026; H 2.975 1.047 1.682; H 2.391 2.328 0.612; H -0.601 1.216 2.489; H 1.022 1.369 3.168; H 0.378 2.643 2.123; O -0.490 0.856 -1.331; H 0.201 1.242 -1.868"}}, {"species": "CH4", "name": "methane", "formula": "CH4", "smiles": "C", "spin": "singlet"}], "run_times": ["search over shapes, conformers and spins, with the learned potential OrbMol-v2, 4 runs (3 to 27 atoms): 13 to 241 s each on 4 vCPUs (AMD EPYC).", "PBE0-D3(BJ) relaxations and vibrations, in the DFT code, 2 runs (25 to 27 atoms): 85 to 154 s each on 8 vCPUs (AMD EPYC).", "single points in four functionals, with PBE0's charges and bond orders, in the DFT code, 2 runs (25 to 27 atoms): 89 to 93 s each on 8 vCPUs (AMD EPYC).", "PBE0-D3(BJ) relaxations and vibrations, in the DFT code, 2 runs (3 to 5 atoms): 7 s each on 4 vCPUs (AMD EPYC).", "single points in four functionals, with PBE0's charges and bond orders, in the DFT code, 2 runs (3 to 5 atoms): 13 to 14 s each on 4 vCPUs (AMD EPYC).", "CCSD(T) in a triple-zeta basis, and MP2 in a quadruple-zeta one, in the DFT code, 2 runs (25 to 27 atoms): 308 to 379 s each on 32 vCPUs (AMD EPYC).", "CCSD(T) in a triple-zeta basis, and MP2 in a quadruple-zeta one, in the DFT code, 2 runs (3 to 5 atoms): 3 to 5 s each on 4 vCPUs (AMD EPYC).", "search for the saddle point, with the learned potential OrbMol-v2 (30 atoms): 943 s on 4 vCPUs (AMD EPYC).", "PBE0-D3(BJ) saddle search and vibrations, in the DFT code (30 atoms): 107 s on 16 vCPUs (AMD EPYC).", "single points in four functionals, with PBE0's charges and bond orders, in the DFT code (30 atoms): 63 s on 16 vCPUs (AMD EPYC).", "CCSD(T) in a triple-zeta basis, and MP2 in a quadruple-zeta one, in the DFT code (30 atoms): 29 s on one H200."]}